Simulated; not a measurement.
{"formula": "Sn3N4", "space_group": "Fd-3m", "property": "relaxed structure and ground state", "method": {"name": "optB88-vdW", "program": "VASP 6.6.1", "in_general": "The crystal is relaxed with density functional theory in VASP, a plane-wave PAW code, using optB88-vdW, a nonlocal van der Waals functional, with spin. DFT starts from a learned potential's guess (PET-MAD or PET-OMat) where that lies near the starting structure, and from the starting structure too where the guess goes far. A few collinear magnetic orders are tried wherever a moment survives, and the relaxation keeps the starting symmetry unless such an order lowers it. All this is at 0 K, for perfectly ordered crystals, without zero-point energy, spin–orbit coupling or a Hubbard U. VASP gives the energies, forces and stresses, and our own optimiser moves the atoms and the cell, with the stress corrected for the finite cutoff."}, "structure": {"origin_choice": 2, "cell": {"a": 9.124}, "sites": [["Sn", "8a", 0.125, 0.125, 0.125], ["Sn", "16d", 0.5, 0.5, 0.5], ["N", "32e", 0.2591, 0.2591, 0.2591]], "relaxed_in": "optB88-vdW", "starting_structure": "a calculated one from the Materials Project", "before_relaxation": {"space_group": "Fd-3m", "origin_choice": 2, "cell": {"a": 9.048}, "sites": [["Sn", "8a", 0.125, 0.125, 0.125], ["Sn", "16d", 0.5, 0.5, 0.5], ["N", "32e", 0.259, 0.259, 0.259]]}}, "values": {"volume_Å3_per_atom": 13.56, "density_g_per_cm3": 7.21, "formation_energy_eV_per_atom": 0.097, "band_gap_eV": 0.24, "least_direct_gap_eV": 0.24, "magnetic_order": "none"}, "notes_on_the_results": {"notes": ["Relaxed Sn₃N₄: space group Fd-3m, 14 atoms in the primitive cell, 13.56 Å³ per atom, 7.21 g/cm³", "Neighbours: Sn1 has 4 N at 2.12 Å [SnN₄ tetrahedron]. Sn2 has 6 N at 2.20 Å [SnN₆ octahedron, angles 86 to 94°]. N has 4 Sn (1 at 2.12 and 3 at 2.20 Å). The shortest Sn–Sn distance is 3.23 Å.", "Formation energy: 0.097 eV per atom, from grey Sn (space group Fd-3m) and N₂ molecules.", "Magnetism: no moments survive from a start with parallel spins.", "Band gap (optB88-vdW): 0.24 eV, direct, at Γ."]}, "run_times": {"this_calculation": ["VASP, optB88-vdW single point, 2 runs (14 atoms): 35 s (3×3×3 k-mesh, spin-polarised, light settings) and 3.0 min (5×5×5 k-mesh) on 16 vCPUs.", "The learned potential PET-OMat, finite-difference Hessian to precondition DFT's relaxation (14 atoms): 10 s on 4 vCPUs (Intel Xeon).", "VASP, optB88-vdW relaxation (14 atoms, 4×4×4 k-mesh, 3 steps): 3.2 min on 16 vCPUs (Intel Xeon).", "VASP, optB88-vdW single point with band energies (14 atoms, 5×5×5 k-mesh, bands at 49 k-points): 4.0 min on 16 vCPUs (Intel Xeon).", "Together these used 2.9 vCPU-hours."]}}